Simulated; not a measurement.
{"formula": "Sc6Sb2TeSe3", "space_group": "C2/m", "property": "band gap", "method": {"name": "HSE06, without phonons or spin–orbit coupling, but for the values that name the coupling", "program": "dft", "known_error": "In our tests HSE06 closed several narrow gaps, of up to 0.3 eV, and an optical one of 0.75 eV. A zero can also be false where the real crystal has a lower symmetry."}, "notes": ["The calculation keeps the crystal's symmetry, so it could miss a gap that needs orbitals or charges to order, or atoms to pair."], "structure": {"cell": {"a": 17.513, "b": 3.999, "c": 8.049, "beta": 103.7}, "sites": [["Sc", "4i", 0.163, 0, 0.5913], ["Sc", "4i", 0.1748, 0, 0.0781], ["Sc", "4i", 0.4971, 0, 0.2731], ["Sb", "4i", 0.3334, 0, 0.6677], ["Te", "2a", 0, 0, 0], ["Se", "2c", 0, 0, 0.5], ["Se", "4i", 0.3354, 0, 0.1663]], "relaxed_in": "r²SCAN", "starting_structure": "a calculated one from the Alexandria database"}, "values": {"band_gap_eV": 0.0, "band_gap_with_spin_orbit_eV": 0.0}, "ground_state": {"method": "r²SCAN", "program": "dft", "energy_above_hull_meV_per_atom": 45, "band_gap_eV": 0.0, "band_gap_with_spin_orbit_eV": 0.0, "magnetic_order": "none"}, "notes_on_the_results": {"notes": ["When HSE06 is made self-consistent with spin–orbit coupling, there is still no gap."]}, "run_times": {"this_property": ["HSE06 single point with band energies (12 atoms, 80 k-points, bands at 13 k-points): 44 s on 16 vCPUs (AMD EPYC).", "r²SCAN+SOC single point with band energies (12 atoms, 108 k-points, with a search for the band edges over many further k-points): 50 s on 16 vCPUs (AMD EPYC).", "HSE06+SOC single point with band energies (12 atoms, 80 k-points, bands at 3 k-points): 4.4 min on 32 vCPUs (AMD EPYC).", "Together these used 2.8 vCPU-hours."]}}